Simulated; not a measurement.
{"formula": "Ca2NiCoN2", "space_group": "Pmmm", "property": "magnetocrystalline anisotropy and orbital moments", "method": {"name": "r²SCAN with spin–orbit coupling, by second variation with a local stand-in for r²SCAN's exchange–correlation kernel in the spins' response", "program": "dft", "known_error": "Our tests hardly cover such a crystal, and so don't give its error."}, "notes": ["These values belong to the calculated collinear order, which may well not be the real one, and another order would have others.", "Orbital moments are means over a site's atoms, within atomic spheres, in second variation, and positive where parallel to the atom's spin.", "The finest k-mesh has 384 points, with 193 empty bands and a smearing of 0.05 eV.", "The anisotropy is for 0 K, and includes the dipolar energy. We haven't tested the orbital moments against measurements.", "An element's sites are numbered as they come in the structure.", "The remaining notes are on the crystal's structure and ground state.", "r²SCAN can choose the wrong magnetic order, or give one to a crystal that really has none."], "caution": "Some of these results are doubtful; see the notes after them.", "structure": {"cell": {"a": 3.55, "b": 3.547, "c": 7.036}, "sites": [["Ca", "2q", 0, 0, 0.2486], ["Ni", "1f", 0.5, 0.5, 0], ["Co", "1h", 0.5, 0.5, 0.5], ["N", "1b", 0.5, 0, 0], ["N", "1g", 0, 0.5, 0.5]], "relaxed_in": "r²SCAN", "starting_structure": "a calculated one from the Open Quantum Materials Database"}, "values": {"anisotropy_constant_MJ_per_m3": 1.02, "anisotropy_energy_meV_per_magnetic_atom": 0.28, "easy_axis": "c", "hard_axis": "b", "direction_is_clear_of_the_known_error": null, "orbital_moments_μB": {"spins along c": {"Ni": 0.031, "Co": 0.069, "N1": 0.003}, "spins along a": {"Ni": 0.033, "Co": 0.019, "N1": 0.003}}}, "ground_state": {"method": "r²SCAN", "program": "dft", "energy_above_hull_meV_per_atom": 0, "magnetic_order": "antiferromagnetic"}, "notes_on_the_results": {"notes": ["In the calculated order, spins are opposed in all of the Co–Ni pairs at 3.52 Å and in 3/4 of the Co–Co pairs at 3.55 Å. The real crystal's pattern can be another.", "These values may be far off, even in sign, since it is an insulator whose Ni has 4 of one spin's d orbitals, and 2 of the other's, over 80% full.", "Spin–orbit coupling is added to the collinear state by second variation. In r²SCAN the spin moments within atomic spheres are Ni ±0.52; Co ±1.38; N1 ±0.22 and 0.00 μB. The magnetic atoms are taken to be those of Ni and Co. Without spin–orbit coupling, and on a rough k-mesh, the gap is about 0.2 eV.", "The easiest direction comes out as c. Spins along a cost 0.281 meV per magnetic atom more, and along b, the hardest, 0.347. The barrier between the first two is K = 1.02 MJ/m³, to within about 0.01 from the k-points and their smearing. In our tests on insulators semilocal functionals have missed by as much as this K, so which direction is easiest is in some doubt.", "In meV per magnetic atom, the energy along a less that along c is made of +0.280 from spin–orbit coupling in second variation and +0.001 from the dipolar fields of every atom's moment, an anion's too (without a sample's shape). Half the change in each element's spin–orbit energy is Ca −0.003, Ni +0.034, Co +0.239, N +0.008. That splits what two elements cause together equally between them, and would add up to the first part if second order were exact.", "The DFT code's own check of how the spins respond is poor here, so second variation may be far off a self-consistent result.", "The remaining notes are on the crystal's structure and ground state.", "In its magnetic order, a distortion shifts atoms by up to 0.01 Å, which is averaged out in the structure that is given.", "Calculated moments can open a gap as narrow as this crystal's in one that is really a metal, as r²SCAN's do in TaSe₂, though a real gap may also be wider."]}, "run_times": {"this_property": ["r²SCAN single point with force-theorem magnetic anisotropy, 2 runs (24 atoms, 48 k-points, spin-polarised): 54 s and 2.8 min (384-point k-mesh for the non-self-consistent bands) on 16 vCPUs (AMD EPYC).", "pymatgen, Ewald sums of magnetic dipoles: 1 s on 4 vCPUs (AMD EPYC).", "Together these used 58 vCPU-minutes."]}}